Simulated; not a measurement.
{"formula": "Ti2Ni2Ga", "space_group": "P4/mbm", "property": "plasma frequency and Fermi velocity", "method": {"name": "r²SCAN", "program": "The DFT code and BoltzTraP2 26.3.1", "known_error": "In our tests on 28 metals, its plasma frequencies missed the measured ones by 13% in the median and were mostly too high, most of all in the magnets Fe and FeSn, at 1.7 and 2.6 times the measured."}, "notes": ["BoltzTraP2 interpolated the bands from 160 irreducible k-points. The sums over the Fermi surface are at 300 K, without spin–orbit coupling. The plasma frequency is Drude's, unscreened. All electrons are taken to have one mean free path λ, which isn't calculated. Correlations that make electrons heavier are left out."], "structure": {"cell": {"a": 6.704, "c": 3.036}, "sites": [["Ti", "4g", 0.1708, 0.6708, 0], ["Ni", "4h", 0.3719, 0.8719, 0.5], ["Ga", "2b", 0, 0, 0.5]], "relaxed_in": "r²SCAN", "starting_structure": "a calculated one from the Open Quantum Materials Database"}, "values": {"plasma_frequency_eV": 3.67, "rms_fermi_velocity_1e5_m_per_s": 3.65, "resistivity_times_mean_free_path_1e-16_ohm_m2": 14.1, "lowest_plasma_frequency_eV": 2.29, "highest_plasma_frequency_eV": 5.48, "resistivity_times_mean_free_path_along_best_axis_1e-16_ohm_m2": 6.84, "resistivity_times_mean_free_path_along_worst_axis_1e-16_ohm_m2": 29.9}, "ground_state": {"method": "r²SCAN", "program": "dft", "energy_above_hull_meV_per_atom": 7, "magnetic_order": "none"}, "notes_on_the_results": {"notes": ["The plasma frequency is 2.29 eV in the ab plane and 5.48 along c, with a root mean square of 3.67. On their own k-mesh, these sums have 0.53 states per eV and atom at the Fermi level.", "The resistivity times λ is 29.9 × 10⁻¹⁶ Ω m² in the ab plane and 6.84 along c, with a harmonic mean of 14.1.", "The remaining notes are on the crystal's structure and ground state.", "The crystal lies 7 meV per atom above another structure of this formula, one built by analogy with a form of Ti₂Ni₂In, in space group P4_2/mnm."]}, "run_times": {"this_property": ["r²SCAN single point with band energies (10 atoms, 350 k-points, bands at 66 k-points): 22 s on 4 vCPUs (AMD EPYC).", "r²SCAN single point with band energies, 2 runs (10 atoms, 350 k-points): 9 s (bands at 160 k-points) and 13 s (bands at 320 k-points) on 16 vCPUs (AMD EPYC).", "BoltzTraP2, band interpolation and Boltzmann transport, 2 runs (10 atoms, 8 bands): 4 s (66 irreducible k-points) and 4 s (160 irreducible k-points) on 4 vCPUs (AMD EPYC).", "Together these used 7.9 vCPU-minutes."]}}